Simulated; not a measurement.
{"material": "amorphous Zr₆₃Hf₃₂La₅ oxide", "nominal_atomic_percent": {"Hf": 10.76, "La": 1.68, "O": 66.39, "Zr": 21.18}, "how_its_cells_were_made": "The learned potential PET-MAD-S 1.6 cooled 6 melts of about 100 atoms (starting temperature 4200 to 4400 K) at 92 to 290 K/ps, with its pressure corrected to DFT's, to 45% of their starting temperature, and then to 300 K in a few ps. VASP, in r²SCAN+rVV10 without spin, then relaxed each glass's atoms and volume at 0 K. Springs kept the hot anions from pairing. So fast a quench leaves more disorder than a real glass has, and the composition may really crystallise or unmix.", "cell": "Number 2 of 6. One cell's values scatter about the glass's.", "atoms_in_the_cell": {"Hf": 10, "La": 2, "O": 65, "Zr": 21}, "structure": {"method": "A learned potential's quench, last relaxed in r²SCAN+rVV10 by our DFT code.", "cubic_cell_side_angstrom": 10.873, "positions_angstrom": {"Hf": [[8.86, 10.47, 7.11], [3.06, 7.12, 2.53], [7.57, 5.06, 6.65], [3.86, 1.22, 0.37], [10.57, 7.9, 2.59], [3.79, 0.77, 7.57], [4.19, 8.77, 10.23], [0.89, 0.71, 9.9], [5.77, 5.14, 4.15], [6.44, 0.5, 9.42]], "La": [[9.58, 2.72, 4.43], [2.59, 2.85, 4.65]], "O": [[7.09, 7.94, 0.41], [0.64, 9.81, 3.03], [2.47, 8.37, 9.44], [7.76, 5.15, 0.34], [5.26, 7.36, 9.24], [9.78, 6.09, 2.37], [8.37, 4.92, 8.62], [7.41, 6.95, 7.73], [5.67, 4.91, 9.78], [8.33, 3.16, 6.73], [0.78, 1.14, 4.33], [4.59, 1.54, 9.39], [3.02, 4.79, 9.64], [2.23, 10.85, 0.47], [4.88, 7.02, 3.82], [6.73, 2.17, 0.21], [2.36, 6.46, 4.56], [7.36, 3.94, 4.7], [6.09, 0.93, 4.26], [10.66, 0.94, 0.77], [5.88, 1.17, 7.31], [4.62, 7.04, 6.85], [1.35, 7.45, 1.7], [9.5, 5.91, 6.18], [3.17, 8.99, 3.68], [2.19, 2.34, 10.34], [10.78, 7.58, 4.67], [10.84, 4.55, 7.96], [5.7, 4.43, 7.01], [4.24, 3.1, 1.03], [4.88, 9.9, 8.51], [0.57, 4.05, 5.07], [3.14, 5.19, 2.22], [4.84, 3.43, 4.65], [2.82, 2.49, 7.34], [9.51, 9.79, 4.97], [6.15, 5.35, 2.26], [1.97, 9.01, 6.23], [5.09, 10.49, 0.12], [7.08, 6.42, 5.16], [9.06, 3.26, 2.23], [9.2, 7.14, 9.95], [7.85, 10.82, 0.05], [10.86, 10.7, 6.93], [8.37, 1.13, 8.5], [0.26, 2.11, 8.61], [4.43, 7.81, 1.19], [1.47, 2.79, 2.26], [7.46, 9.62, 8.62], [9.68, 8.41, 7.32], [3.36, 0.87, 2.61], [8.13, 8.25, 3.42], [8.72, 0.77, 2.89], [4.88, 9.41, 5.77], [10.6, 9.88, 9.5], [0.87, 6.97, 7.67], [9.25, 3.0, 10.52], [8.19, 0.95, 5.61], [2.6, 5.04, 7.01], [0.55, 4.72, 0.08], [2.19, 10.8, 8.5], [7.43, 9.25, 6.02], [3.49, 0.76, 5.5], [9.64, 9.05, 1.3], [5.99, 9.6, 2.98]], "Zr": [[4.32, 5.46, 8.17], [4.4, 10.63, 3.96], [2.26, 4.04, 0.87], [7.7, 10.42, 4.03], [6.02, 3.99, 0.62], [6.37, 7.77, 2.3], [1.73, 3.68, 8.52], [9.86, 6.44, 8.2], [8.67, 1.56, 1.0], [6.42, 2.28, 5.75], [3.54, 7.93, 5.41], [1.23, 0.69, 2.23], [7.13, 6.44, 9.79], [9.32, 3.0, 8.54], [1.06, 9.0, 8.1], [0.62, 10.1, 5.06], [5.99, 8.59, 7.36], [0.9, 5.83, 5.84], [9.63, 4.73, 0.98], [8.87, 9.15, 10.47], [8.79, 7.73, 5.36]]}}, "density": {"method": "The volume that VASP's r²SCAN+rVV10 gave after the learned potential's quench.", "known_error": "It was 4% from the measured density (root mean square) in 45 oxide glasses and dense films.", "g_per_cm3": 6.48}, "thermal_conductivity": {"method": "Calculated by the harmonic theory of Allen and Feldman, in r²SCAN+rVV10 without spin, by our plane-wave PAW DFT code. That relaxed the cell's atoms again at its volume, to 0.003 eV/Å, and found its force constants by perturbation theory, at 500 eV and Γ. They were interpolated to 4×4×4 wavevectors, with the long-ranged forces of the Born charges. A mode's diffusivity sums its couplings to the others by the heat flux, and we gave that sum's delta function a Gaussian's standard deviation of 1.1 meV, which is four spacings of the lower half of the modes. The modes have Bose–Einstein statistics, and the structure is frozen at every temperature. Anharmonicity, the long free paths of sound waves, any electrons' heat and a film's interfaces are left out.", "known_error": "It usually reads low, and it failed its check on films. For about 55 bulk oxide glasses at room temperature, it gave a median 0.8 of the measured value, and 0.65 to 1.1 for eight in ten. About a quarter of those were measured as diffusivities, which we multiplied by our own heat capacities. For 19 oxide and nitride films the median was 0.8 too, but that range was 0.5 to 1.6, and it predicted the changes between one laboratory's films no better than assuming none. In–Zn and In–Ga–Zn oxides read 0.45 to 0.75, and no oxide of Hf or Zr could be checked. Other temperatures are nearly unchecked, and the cold values can be much lower still, as Si₃N₄'s was at 100 K.", "at_300_k_w_per_m_k": 0.852, "along_x_y_and_z_at_300_k_w_per_m_k": [0.898, 0.842, 0.815], "by_temperature_w_per_m_k": {"100 K": 0.416, "150 K": 0.584, "200 K": 0.705, "250 K": 0.791, "300 K": 0.852, "400 K": 0.926, "500 K": 0.968, "600 K": 0.992}}, "dielectric_response": {"method": "Perturbation theory in r²SCAN+rVV10 by our DFT code, on a shifted 2×2×2 mesh, with the ions' part from the harmonic modes at Γ. One soft mode can dominate that part in a cell.", "known_error": "These weren't themselves checked against measurements. In 356 oxide cells both constants were a median 2% above those of a method in VASP, whose static constant erred by about 25% against measured oxides. That one was 1.6 to 1.8 times too high for five of nine films with much La or Zr, and only 0.4 to 0.6 of the four highest measured constants, those of Nb₂O₅, SrTa₂O₆, LaLuO₃ and a bismuth borate.", "electronic_dielectric_constant": 4.45, "static_dielectric_constant": 20.9, "mean_born_charges_e": {"Hf": 4.95, "La": 4.35, "O": -2.55, "Zr": 5.13}}, "notes_on_the_results": {"remarks": ["1 of the 6 melts showed Bragg peaks at first, and ended amorphous only when cooled again, faster."]}, "run_times": ["r²SCAN+rVV10 relaxation, perturbation theory with a field and Allen–Feldman sums in our DFT code (98 atoms): 554 s on 16 vCPUs (AMD EPYC)."]}